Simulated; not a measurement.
{"formula": "SrNb2V2O11", "space_group": "Cm", "property": "Seebeck coefficient against doping and temperature", "of": {"carriers": "electrons"}, "method": {"name": "Boltzmann equation at a constant relaxation time, on HSE06's bands with spin–orbit coupling, as our own script fitted them to its levels and r²SCAN's", "program": "The DFT code and BoltzTraP2 26.3.1", "known_error": "In our only tests with gaps over 1 eV in r²SCAN, on three oxides and TiCoSb, whose gaps reach 2.2 eV, it fell short of all 14 measured coefficients, typically by a third. Our checks add no k-points between the lines that a note describes, so a value can occasionally be off by several times what they show, above all where many bands cross near an edge, as in a supercell."}, "notes": ["Each mass is that of one parabolic band with as many electrons and the same conductivity or Seebeck coefficient.", "While one sign of carrier conducts, the coefficient depends on how the relaxation time changes with energy, and not on its length. The second set of values has scattering in proportion to the density of states, which in doped crystals missed measurements by more, nearly always falling short, and sometimes had the wrong sign.", "Doping only moves the Fermi level in the static crystal's bands, which is crude at 10²¹ per cm³. Phonon drag and polarons are left out, and whether the crystal can be so doped or so heated isn't calculated.", "The remaining notes are on the crystal's structure and ground state.", "In our tests on thirteen oxides of pentavalent V, the gap in r²SCAN was from 13% narrower than the measured one to 30% wider, and more often wider."], "caution": "Some of these results are doubtful; see the notes after them.", "structure": {"cell": {"a": 9.526, "b": 5.552, "c": 9.504, "beta": 109.22}, "sites": [["Sr", "2a", 0, 0, 0], ["Nb", "2a", 0.0863, 0, 0.3896], ["Nb", "2a", 0.8271, 0, 0.6116], ["V", "2a", 0.3659, 0, 0.185], ["V", "2a", 0.5735, 0, 0.8157], ["O", "2a", 0.2326, 0, 0.2714], ["O", "2a", 0.2718, 0, 1.0063], ["O", "2a", 0.5986, 0, -0.0057], ["O", "2a", 0.7466, 0, 0.7896], ["O", "2a", 0.9269, 0, 0.4687], ["O", "4b", 0.192, 0.2505, 0.5164], ["O", "4b", 0.4745, 0.2593, 0.2262], ["O", "4b", 0.4743, 0.2592, 0.7445]], "relaxed_in": "r²SCAN", "starting_structure": "a calculated one from the Open Quantum Materials Database"}, "values": {"net_doping_per_cm3": [1e+18, 1e+19, 1e+20, 1e+21], "seebeck_coefficient_microvolt_per_K": {"300 K": [-538, -342, -170, -83], "600 K": [-679, -482, -294, -148], "900 K": [-755, -557, -362, -185]}, "seebeck_coefficient_with_scattering_by_density_of_states_microvolt_per_K": {"300 K": [-462, -266, -91, -16], "600 K": [-574, -377, -188, -70], "900 K": [-658, -460, -268, -124]}, "seebeck_coefficient_by_axis_microvolt_per_K": {"best conducting": {"300 K": [-540, -345, -171, -80], "600 K": [-676, -478, -289, -143], "900 K": [-749, -551, -356, -180]}, "second": {"300 K": [-543, -348, -180, -94], "600 K": [-699, -502, -314, -163], "900 K": [-773, -575, -379, -198]}, "third": {"300 K": [-503, -307, -128, -22], "600 K": [-603, -406, -214, -53], "900 K": [-660, -461, -265, -82]}}, "conductivity_over_relaxation_time_1e18_per_ohm_m_s": {"300 K": [0.022, 0.22, 2.0, 14], "600 K": [0.017, 0.17, 1.6, 13], "900 K": [0.014, 0.14, 1.4, 13]}, "conductivity_over_relaxation_time_by_axis_1e18_per_ohm_m_s": {"best conducting": {"300 K": [0.038, 0.38, 3.5, 24], "600 K": [0.029, 0.29, 2.8, 23], "900 K": [0.024, 0.24, 2.3, 21]}, "second": {"300 K": [0.021, 0.21, 1.9, 17], "600 K": [0.018, 0.18, 1.8, 16], "900 K": [0.017, 0.17, 1.6, 16]}, "third": {"300 K": [0.0066, 0.064, 0.5, 1.7], "600 K": [0.0032, 0.032, 0.28, 1.3], "900 K": [0.0018, 0.018, 0.17, 0.97]}}, "fermi_level_above_the_conduction_band_bottom_eV": {"300 K": [-0.1, -0.03, 0.04, 0.17], "600 K": [-0.26, -0.14, -0.02, 0.14], "900 K": [-0.47, -0.29, -0.1, 0.1]}, "conductivity_mass_in_electron_masses": {"300 K": [1.3, 1.3, 1.4, 2.0], "600 K": [1.7, 1.7, 1.8, 2.1], "900 K": [2.0, 2.0, 2.0, 2.2]}, "seebeck_mass_in_electron_masses": {"300 K": [1.4, 1.4, 1.6, 2.9], "600 K": [2.1, 2.1, 2.2, 3.0], "900 K": [2.5, 2.5, 2.6, 2.8]}, "highest_power_factor_over_relaxation_time_1e10_W_per_m_K2_s": {"300 K": 9.8, "600 K": 30, "900 K": 43}, "doping_at_that_power_factor_per_cm3": {"300 K": 1e+21, "600 K": 1e+21, "900 K": 1e+21}, "seebeck_coefficient_at_that_power_factor_microvolt_per_K": {"300 K": -83, "600 K": -148, "900 K": -185}, "with_a_coefficient_of_at_least_100_microvolt_per_K": {"highest_power_factor_over_relaxation_time_1e10_W_per_m_K2_s": {"300 K": 7.6}, "doping_at_that_power_factor_per_cm3": {"300 K": 5e+20}, "seebeck_coefficient_at_that_power_factor_microvolt_per_K": {"300 K": -101}}, "gap_of_these_bands_eV": 3.68}, "ground_state": {"method": "r²SCAN", "program": "dft", "energy_above_hull_meV_per_atom": 0, "magnetic_order": "none"}, "notes_on_the_results": {"notes": ["The bands are r²SCAN's, corrected by a fit to HSE06's own levels at 38 k-points. Near the edges the fit misses a point that is left out of it by about 2 meV, on average.", "The bands have a gap of 3.68 eV, against a gap of 2.71 eV in r²SCAN with spin–orbit coupling.", "Within 0.3 eV of their bottom, the conduction bands have minima at Γ (one valley) and at Γ (one valley, 0.10 eV higher).", "The sums count the calculated bands' states within 1.2 eV of the band edges, with BoltzTraP2's limit on the Fermi function's argument (fd._FD_XMAX) set to 60. For the second set, our script finds the mean squared velocity at each energy in bins of 0.005 meV, on up to eight randomly shifted k-meshes.", "BoltzTraP2 interpolated the bands from 385 k-points that symmetry leaves distinct, and misses further points near the edges by about 1 meV. The crystal's lattice planes lie up to 9.0 Å apart, so each k-point near a band edge was put on a line of 12 across the zone, at right angles to those planes. As a check, the sums were repeated with lines of half as many, and with a Fourier series that is smoother from one line to the next, each time with other random shifts. That changes the given tables of Seebeck coefficients and conductivities by 1% or less, with a coefficient's size taken as at least 86 μV/K and at most 500.", "The values without an axis are for grains of all orientations side by side. In so low a symmetry the axes are the conductivity's principal ones, which are found anew at each doping and temperature. It can conduct under 5% as well along the third as it does at best, so the coefficient there is of little use.", "The highest power factor is sought among the dopings of 10¹⁷ to 10²¹ per cm³ that give the coefficient the carriers' own sign, and leave the Fermi level within 0.5 eV of the gap. At 300, 600 and 900 K it is still rising at one of those limits. At 300 K its coefficient is under 100 μV/K in size, so the carriers' own conduction of heat would leave a poor thermoelectric."]}, "run_times": {"this_property": ["r²SCAN+SOC single point with band energies, 7 runs (16 atoms, 32 k-points): from 23 s (bands at 8 k-points) to 66 s (bands at 88 k-points) on 16 vCPUs, summing to 5.6 min.", "Gaussian-process model of a hybrid's correction to the bands, 3 runs: 2 s each on 4 vCPUs (AMD EPYC), summing to 6 s.", "HSE06+SOC single point with band energies, 2 runs (16 atoms, 18 k-points, light settings): 4.0 min (bands at 12 k-points) and 4.1 min (bands at 18 k-points) on 16 vCPUs (AMD EPYC).", "BoltzTraP2, band interpolation and Boltzmann transport, 3 runs (16 atoms, 24 bands): from 37 s to 44 s (both of those: 385 irreducible k-points) on 4 vCPUs (AMD EPYC), summing to 2.0 min.", "BoltzTraP2, band interpolation and search for valleys (16 atoms, 24 bands, 128 irreducible k-points): 5 s on 4 vCPUs (AMD EPYC).", "Together these used 3.8 vCPU-hours."]}}